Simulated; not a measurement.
{"formula": "C12H10FN3O", "space_group": "P2_1", "property": "orbital make-up of the electronic states", "method": {"name": "r²SCAN+rVV10, with Löwdin's projections of the states", "program": "our DFT code", "known_error": "In our tests on 61 crystals, our DFT code and VASP agreed within 0.05 eV on a centre and 1 point on a share nine times in ten, but another choice of orbitals often changes a share by 10 to 60% of itself, and typically moves a centre by 0.1 eV, or by 0.3 for an early metal's d and 0.7 for a metal's p."}, "notes": ["Our DFT code projects the states on free atoms' orbitals, made orthogonal by Löwdin's method, and our own script averages over energy, so counts and shares are approximate.", "A shell's centre is the mean energy of the middle 80% of its filled states, over all its element's atoms, and its marks are the means around their 10% and 90% points. Its count includes its share of the bonds, so a formally empty shell has one too.", "Energies are from the valence-band top, and states are counted down to −12 eV. A shell may have gaps between its marks, so its centre is a mean and needn't be a level. Weight in a distant band can pull a mark far out, and the centre too.", "The shares of the highest filled and the lowest empty state are means over any states that are degenerate with them. Those within 0.3 eV can differ, since a flatter band nearby can outweigh that state.", "The rest of the states lies in shells that aren't named, such as most elements' outer s, or in no orbital, as between the atoms.", "The remaining notes are on the crystal's structure and ground state.", "In a crystal of molecules, the gap in r²SCAN+rVV10 was typically 35 to 45% narrower than by G₀W₀ in our tests."], "caution": "Some of these results are doubtful; see the notes after them.", "structure": {"cell": {"a": 9.495, "b": 5.297, "c": 10.812, "beta": 109.32}, "sites": [["C", "2a", 0.0156, 0, 0.2619], ["C", "2a", 0.0211, 0.8023, 0.179], ["C", "2a", 0.0914, 0.2726, 0.941], ["C", "2a", 0.1047, 0.6658, 0.7765], ["C", "2a", 0.2112, 0.4401, 0.9776], ["C", "2a", 0.2191, 0.6374, 0.8961], ["C", "2a", 0.3266, 0.5474, 0.5697], ["C", "2a", 0.3417, 0.3431, 0.655], ["C", "2a", 0.4064, 0.9713, 0.2252], ["C", "2a", 0.4242, 0.1724, 0.3109], ["C", "2a", 0.4444, 0.7135, 0.5869], ["C", "2a", 0.4757, 0.3054, 0.7576], ["H", "2a", 0.0849, 0.12, 1.0056], ["H", "2a", 0.1017, 0.0259, 0.3557], ["H", "2a", 0.1133, 0.67, 0.209], ["H", "2a", 0.1233, 0.2057, 0.5579], ["H", "2a", 0.2221, 0.5747, 0.4907], ["H", "2a", 0.299, 0.4171, 0.071], ["H", "2a", 0.312, 0.7677, 0.9233], ["H", "2a", 0.3014, 0.9441, 0.147], ["H", "2a", 0.435, 0.8729, 0.522], ["H", "2a", 0.4863, 0.1466, 0.823], ["O", "2a", 0.0004, 0.4022, 0.4167], ["N", "2a", 0.1095, 0.865, 0.6888], ["N", "2a", 0.2212, 0.18, 0.6346], ["N", "2a", 0.2276, 0.0023, 0.7212], ["F", "2a", 0.3087, 0.334, 0.2937]], "relaxed_in": "r²SCAN+rVV10", "starting_structure": "a measured one from the Crystallography Open Database"}, "values": {"filled_shells": {"C 2p": {"electrons_per_atom": 2.8, "centre_eV": -5.47, "lower_mark_eV": -10.0, "upper_mark_eV": -1.9}, "H 1s": {"electrons_per_atom": 0.7, "centre_eV": -6.72, "lower_mark_eV": -10.6, "upper_mark_eV": -3.9}, "O 2p": {"electrons_per_atom": 4.6, "centre_eV": -3.57, "lower_mark_eV": -8.7, "upper_mark_eV": -1.1}, "N 2p": {"electrons_per_atom": 2.8, "centre_eV": -6.44, "lower_mark_eV": -10.8, "upper_mark_eV": -1.4}, "F 2p": {"electrons_per_atom": 5.2, "centre_eV": -6.62, "lower_mark_eV": -9.7, "upper_mark_eV": -3.8}}, "shares_within_0.3_eV_of_the_valence_band_top_percent": {"C 2p": 41, "N 2p": 36, "O 2p": 19, "F 2p": 2, "the rest": 2}, "shares_within_0.3_eV_of_the_conduction_band_bottom_percent": {"C 2p": 45, "N 2p": 43, "O 2p": 8, "F 2p": 1, "the rest": 3}, "shares_of_the_highest_filled_state_percent": {"N 2p": 39, "C 2p": 37, "O 2p": 20, "F 2p": 2, "the rest": 1}, "shares_of_the_lowest_empty_state_percent": {"C 2p": 47, "N 2p": 41, "O 2p": 7, "F 2p": 1, "the rest": 4}}, "ground_state": {"method": "r²SCAN+rVV10", "program": "our DFT code", "energy_above_hull_meV_per_atom": 362, "magnetic_order": "none"}, "notes_on_the_results": {"notes": ["What a shell has below the lowest energy that is counted, as in the 2s bands of N, O and F, is left out, so its count can be short. That limit may run through a band here, so the marks and centres of C 2p, H 1s and N 2p may depend on it."]}, "run_times": {"this_property": ["Our DFT code, r²SCAN+rVV10 single point with density of states (54 atoms, 45 k-points, 462-point k-mesh for the density of states): 2.7 min on 16 vCPUs (AMD EPYC)."]}}